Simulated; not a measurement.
{"formula": "MgFe2O4", "space_group": "Imma", "property": "relaxed structure and ground state", "method": {"name": "vdW-DF2", "program": "VASP 6.6.1", "in_general": "The crystal is relaxed with density functional theory in VASP, a plane-wave PAW code, using vdW-DF2, a nonlocal van der Waals functional, with spin. DFT starts from a learned potential's guess (PET-MAD or PET-OMat) where that lies near the starting structure, and from the starting structure too where the guess goes far. A few collinear magnetic orders are tried wherever a moment survives, and the relaxation keeps the starting symmetry unless such an order lowers it. All this is at 0 K, for perfectly ordered crystals, without zero-point energy, spin–orbit coupling or a Hubbard U. VASP gives the energies, forces and stresses, and our own optimiser moves the atoms and the cell, with the stress corrected for the finite cutoff.", "caveats": ["This functional's exchange is a GGA's, which makes a magnetic insulator's gap far too narrow, or closes it. In our test rev-vdW-DF2 gave NiCl₂ 1.0 eV, where HSE06 gave 4.2.", "The ground state's runs didn't search the filling of the open d or f shell, so a state of lower energy, perhaps with a gap, may have been missed.", "The real crystal is a cubic spinel that is mostly inverse, with Mg and Fe mixed on the octahedral sites. This is an ordered model of the wholly inverse one, in Imma, whose a and b axes lie at 45° to the cube's."]}, "notes": ["This functional's exchange is a GGA's, which makes a magnetic insulator's gap far too narrow, or closes it. In our test rev-vdW-DF2 gave NiCl₂ 1.0 eV, where HSE06 gave 4.2."], "structure": {"cell": {"a": 6.015, "b": 6.075, "c": 8.458}, "sites": [["Mg", "4a", 0, 0, 0], ["Fe", "4c", 0.25, 0.25, 0.25], ["Fe", "4e", 0, 0.25, 0.6212], ["O", "8h", 0, 0.0106, 0.25], ["O", "8i", 0.2399, 0.25, 0.0137]], "relaxed_in": "vdW-DF2", "starting_structure": "a guess, made by putting its elements into the structure of NiFe2O4 from the Materials Project", "before_relaxation": {"space_group": "Imma", "cell": {"a": 5.936, "b": 5.939, "c": 8.341}, "sites": [["Mg", "4a", 0, 0, 0], ["Fe", "4c", 0.25, 0.25, 0.25], ["Fe", "4e", 0, 0.25, 0.6225], ["O", "8h", 0, 0.0135, 0.2477], ["O", "8i", 0.2404, 0.25, 0.0084]]}}, "values": {"volume_Å3_per_atom": 11.04, "density_g_per_cm3": 4.3, "formation_energy_eV_per_atom": -2.046, "band_gap_eV": 0.0, "magnetic_order": "ferrimagnetic", "net_spin_moment_μB_per_formula_unit": 0.07, "largest_atomic_spin_moment_μB": 3.46}, "notes_on_the_results": {"notes": ["Relaxed MgFe₂O₄: space group Imma, 14 atoms in the primitive cell, 11.04 Å³ per atom, 4.30 g/cm³", "Neighbours: Mg has 6 O (4 at 2.10 and 2 at 2.12 Å) [MgO₆ octahedron, angles 86 to 94°]. Fe1 has 6 O (2 at 2.00 and 4 at 2.09 Å) [FeO₆ octahedron]. Fe2 has 4 O (2 at 1.92 and 2 at 1.94 Å) [FeO₄ tetrahedron]. O1 has 3 Fe (1 at 1.92 and 2 at 2.09 Å) and 1 Mg at 2.12 Å. O2 has 2 Fe at 1.94 and 2.00 Å and 2 Mg at 2.10 Å. The shortest Mg–Fe distance is 3.01 Å, Fe–Fe 3.01 Å and Mg–Mg 3.04 Å.", "Formation energy: −2.046 eV per atom, from hcp Mg (space group P6_3/mmc), ferromagnetic bcc Fe (space group Im-3m) and O₂ molecules.", "Magnetism: ferrimagnetic, with a net moment of 0.07 μB per formula unit (μ₀M = 0.010 T). Spins are parallel out to 3.01 Å, and opposed in all of the Fe1–Fe2 pairs at 3.48 Å and in all at 3.56 Å. The moments within atomic spheres, whose radii are about 0.4 of each atom's shortest bond and so grow with it, are Fe1 −3.46, Fe2 3.34, O2 0.05 μB.", "This is the lowest state found from 26 collinear starts. On one structure close to the final one, rougher runs with fewer k-points give the states these energies in meV per Fe, by the share of pairs that are opposed: this order (none of Fe1–Fe1 at 3.01 Å, all of Fe1–Fe2 at 3.48 Å and all at 3.56 Å), −229; none of Fe1–Fe1 at 3.01 Å, none of Fe1–Fe2 at 3.48 Å and all at 3.56 Å, −63; all of Fe1–Fe1 at 3.01 Å, half of Fe1–Fe2 at 3.48 Å and half at 3.56 Å, −52; parallel (1.3 to 3.4 μB on Fe), 0. With each relaxed and with the full k-points, this state lies 127 meV per Fe below parallel spins. The list leaves out further states, from −29 up.", "Band gap (vdW-DF2): none, as the valence and conduction bands overlap, by at least 0.28 eV. The density of states at the Fermi level, averaged over about 0.1 eV, is 0.15 per eV per atom. Its spin polarisation is 5%, in favour of the majority spin. It isn't a half-metal: the majority spin has a gap of 0.20 eV, but the Fermi level lies 0.14 eV above it."]}, "run_times": {"this_calculation": ["The learned potential PET-OMat, first guess at the structure, which DFT may not use (14 atoms): 10 s on 4 vCPUs (AMD EPYC).", "VASP, vdW-DF2 single point, 22 runs (14 atoms): from 1.7 min (108 k-points, light settings) to 11 min (300 k-points, spin-polarised) on 16 vCPUs, summing to 1.9 h.", "VASP, vdW-DF2 single point, 14 runs (28 atoms, spin-polarised): from 3.2 min (54 k-points, light settings) to 87 min (64 k-points, light settings) on 32 vCPUs, summing to 4.0 h.", "The learned potential PET-OMat, finite-difference Hessian to precondition DFT's relaxation, 8 runs: from 8 s to 16 s (both of those: 14 atoms) on 4 vCPUs (AMD EPYC), summing to 84 s.", "VASP, vdW-DF2 relaxation, 8 runs (14 atoms, spin-polarised): from 23 min (5×5×5 k-mesh, 6 steps) to 86 min (5×5×5 k-mesh, 5 steps) on 16 vCPUs, summing to 4.7 h.", "VASP, vdW-DF2 relaxation, 2 runs (28 atoms, spin-polarised): 54 min (150 k-points, 5 steps) and 78 min (72 k-points, 6 steps) on 32 vCPUs.", "VASP, vdW-DF2 single point with band energies (14 atoms, 300 k-points, bands at 584 k-points, spin-polarised): 42 min on 16 vCPUs (Intel Xeon).", "Together these used 316 vCPU-hours."]}}